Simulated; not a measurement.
{"formula": "AgSO4·H2O", "space_group": "P-1", "property": "relaxed structure and formation energy", "method": {"name": "r²SCAN", "program": "dft", "known_error": "On layered and molecular crystals in our tests, it missed measured formation enthalpies by 0.09 eV per atom on average, and without dispersion forces made volumes 4% too large. Its competing phases and elements may have used any of our builds. Put on one zero, their energies agreed within 0.13 meV per atom in nine of ten, but about one magnetic run in fifty ended in another state."}, "notes": ["The hull is built from a list of measured and predicted phases of these elements, in the same method. Most of those were relaxed by a learned potential and then loosely by DFT, which in a few left the potential's cell as it was.", "In our tests the cohesive energies of 22 transition metals missed by 0.4 eV per atom on average, and a compound carries its elements' errors in proportion.", "The formation energy leaves out zero-point energy, which matters with so much hydrogen.", "A label such as Ag1 counts that element's sites, in the structure's order.", "The formation energy is relative to fcc Ag, H₂ molecules, orthorhombic S₈ and O₂ molecules.", "Our list of phases has no other structure of this formula, so none was compared.", "Its gap is called direct or indirect in the zone of the magnetic cell, which is twice as large as the crystal's primitive cell and folds its bands.", "r²SCAN can choose the wrong magnetic order, or give one to a crystal that really has none."], "caution": "Some of these results are doubtful; see the notes after them.", "structure": {"cell": {"a": 5.141, "b": 5.402, "c": 7.912, "alpha": 106.43, "beta": 105.08, "gamma": 92.77}, "sites": [["Ag", "1a", 0, 0, 0], ["Ag", "1f", 0.5, 0, 0.5], ["H", "2i", 0.0048, 0.2592, 0.6795], ["H", "2i", 0.2035, 0.6201, 0.2207], ["S", "2i", 0.3826, 0.6801, 0.7664], ["O", "2i", 0.1455, 0.7886, 0.275], ["O", "2i", 0.2695, 0.4261, 0.631], ["O", "2i", 0.2762, 0.7226, 0.9282], ["O", "2i", 0.3149, 0.3171, 0.1724], ["O", "2i", 0.3177, 0.8994, 0.6904]], "relaxed_in": "r²SCAN", "before_relaxation": {"source": "a calculated one from the Open Quantum Materials Database", "space_group": "P-1", "cell": {"a": 5.122, "b": 5.302, "c": 7.714, "alpha": 105.9, "beta": 105.94, "gamma": 92.65}, "sites": [["Ag", "1a", 0, 0, 0], ["Ag", "1f", 0.5, 0, 0.5], ["H", "2i", 0.0183, 0.2425, 0.6794], ["H", "2i", 0.1911, 0.6224, 0.2198], ["S", "2i", 0.3825, 0.6596, 0.7624], ["O", "2i", 0.1334, 0.8008, 0.2703], ["O", "2i", 0.2553, 0.4076, 0.6172], ["O", "2i", 0.2865, 0.6984, 0.9309], ["O", "2i", 0.3128, 0.3419, 0.1839], ["O", "2i", 0.3149, 0.8934, 0.6918]]}}, "values": {"formation_energy_eV_per_atom": -1.04, "energy_above_hull_meV_per_atom": 0, "cohesive_energy_eV_per_atom": 3.78, "band_gap_eV": 0.82, "gap_is_direct": false, "least_direct_gap_eV": 0.83, "density_g_per_cm3": 3.65, "volume_Å3_per_atom": 11.21, "magnetic_order": "antiferromagnetic", "kind_of_order_is_decided_in_this_method": true, "net_moment_μB_per_formula_unit": 0.0, "dimensions_of_bonding": 2, "is_polar": false, "nearest_neighbours_Å": {"H–O": 0.99, "S–O": 1.46, "Ag–O": 2.14}, "neighbours": {"Ag1 and Ag2": "6 O (4 at 2.14 to 2.18 and 2 at 2.69 to 2.71 Å) [AgO₆ octahedron, uneven bonds, angles 73 to 107°; more O from 3.22 Å]", "H1": "1 O at 0.99 Å, facing 1 O at 1.78 Å (O–H···O 165°)", "H2": "1 O at 0.99 Å, facing 1 O at 1.73 Å (O–H···O 168°)", "S": "4 O at 1.46 to 1.50 Å", "O1": "2 H at 0.99 Å (104° apart) and 2 Ag at 2.18 and 2.69 Å (Ag–O–Ag 115°)", "O2": "1 S at 1.46 Å and 1 Ag at 2.71 Å (S–O–Ag 132°)", "O3, O4 and O5": "1 S at 1.48 to 1.50 Å and 1 Ag at 2.14 to 2.17 Å (S–O–Ag 124 to 130°)"}, "lowest_mixture_of_other_formulas": [{"formula": "(H3O)HSO4", "space_group": "P2_1/c", "share_of_atoms": 0.556, "formation_energy_eV_per_atom": -1.178, "structure_is_from": "the Materials Project"}, {"formula": "Ag2SO4", "space_group": "Fddd", "share_of_atoms": 0.389, "formation_energy_eV_per_atom": -0.986, "structure_is_from": "the Materials Project"}, {"formula": "O2", "space_group": "C2/m", "share_of_atoms": 0.056, "formation_energy_eV_per_atom": -0.028, "structure_is_from": "the Materials Project"}], "energy_above_that_mixture_meV_per_atom": -1}, "notes_on_the_results": {"notes": ["DFT reaches this structure both by itself and after a learned potential has taken the relaxation's first steps. No distortion of lower symmetry was looked for, except any that an order of spins or orbitals brings, so the crystal may be unstable against one.", "Through its 6 O, each Ag shares corners with 2 Ag (Ag–O–Ag 115°) and 4 S. Through its 4 O, S shares corners with 4 Ag.", "The strongest bonds, judged by their lengths, form layers, and the shortest contact between those is H–O at 1.73 Å. Between atoms other than H it is O–O at 2.71 Å.", "Without a U, the gap in r²SCAN of a compound with moments on an open d shell can be several times too narrow."]}, "run_times": {"relaxation_and_ground_state": ["The learned potential PET-MAD, first guess at the structure, which DFT may not use (18 atoms): 16 s on 4 vCPUs (AMD EPYC).", "r²SCAN single point, 23 runs: from 7 s (18 atoms, 60 k-points, spin-polarised) to 25 s (18 atoms, 288 k-points, spin-polarised) on 16 vCPUs (AMD EPYC), summing to 4.9 min.", "r²SCAN relaxation, 6 runs (spin-polarised): from 14 s (18 atoms, 60 k-points, 7 steps) to 56 s (36 atoms, 120 k-points, 7 steps) on 16 vCPUs (AMD EPYC), summing to 2.8 min.", "r²SCAN single point with band energies, 2 runs (36 atoms, 120 k-points, spin-polarised): 43 s (bands at 51 k-points) and 74 s (bands at 224 k-points) on 16 vCPUs (AMD EPYC).", "Together these used 2.6 vCPU-hours."]}}